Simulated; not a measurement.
{"formula": "W2MoSe6", "space_group": "P-6m2", "property": "self-trapping of a carrier as a small polaron", "of": {"carrier": "electron"}, "method": {"name": "r²SCAN+rVV10 supercell at one k-point, searched from several distortions in PBEsol, with the carrier's self-interaction avoided by taking its energy from an orbital of the distorted, neutral cell and its forces from a run with a twentieth of it", "program": "VASP 6.6.1, with our DFT code for the permittivities", "known_error": "In 34 cases in oxides and halides, of which only three were free holes, it agreed with measurement on whether a carrier traps itself."}, "notes": ["A starting distortion around a single atom was calculated for Mo and W, and for no other element.", "Only a few of the crystal's bonds and sites were distorted, so a trap elsewhere isn't ruled out.", "The values leave out spin–orbit coupling.", "The remaining notes are on the crystal's structure and ground state.", "The gap in r²SCAN+rVV10 is typically 20 to 30% too narrow, by our tests."], "structure": {"cell": {"a": 3.301, "c": 20.302}, "sites": [["W", "2g", 0, 0, 0.3232], ["Mo", "1c", "1/3", "2/3", 0], ["Se", "2g", 0, 0, 0.0817], ["Se", "2h", "1/3", "2/3", 0.2412], ["Se", "2h", "1/3", "2/3", 0.4052]], "relaxed_in": "r²SCAN+rVV10", "starting_structure": "a calculated one from the Alexandria database"}, "values": {"trapping_energy_eV": 0.0}, "ground_state": {"method": "r²SCAN+rVV10", "program": "our DFT code", "energy_above_hull_meV_per_atom": 11, "magnetic_order": "none"}, "notes_on_the_results": {"notes": ["The supercell has 81 atoms, and its images lie 9.9 Å apart. In that cell, at one mean-value k-point, away from Γ, VASP relaxed three starting distortions with PBEsol, in which none bound the electron, and then the likeliest of them with r²SCAN+rVV10. In r²SCAN+rVV10, at that k-point, the undistorted cell's lowest empty orbital is 63% on Mo, 20% on Se and 17% on W, counting only what lies within spheres about the atoms, which would miss much of it if it is s-like.", "No self-trapped electron was found. From the likeliest starting structure it spread too far to count as localised in both functionals, even when the forces that it exerts on the atoms were artificially increased. So the trapping energy is given as 0. A large polaron, wider than the cell, isn't ruled out.", "The remaining notes are on the crystal's structure and ground state.", "The crystal lies 11 meV per atom above another structure of this formula, one from our own calculations in space group Cmcm."]}, "run_times": {"this_property": ["Our DFT code, r²SCAN single point, 2 runs (9 atoms): 13 s (98 k-points) and 17 s (242 k-points) on 4 vCPUs (AMD EPYC).", "Our DFT code, r²SCAN single point with band energies, 2 runs (9 atoms, 98 k-points): 18 s (bands at 23 k-points) and 23 s (bands at 47 k-points) on 4 vCPUs (AMD EPYC).", "Our DFT code, r²SCAN DFPT Γ-point phonons, permittivity and Born charges with their ground state (9 atoms, 200 k-points, further k-points of its own for the field's response): 99 s on 16 vCPUs (Intel Xeon)."]}}